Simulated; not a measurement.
{"formula": "YMg9Zn2", "space_group": "I4_1/amd", "property": "plasma frequency and Fermi velocity", "method": {"name": "r²SCAN", "program": "The DFT code and BoltzTraP2 26.3.1", "known_error": "In our tests on 28 metals, its plasma frequencies missed the measured ones by 13% in the median and were mostly too high, most of all in the magnets Fe and FeSn, at 1.7 and 2.6 times the measured."}, "notes": ["BoltzTraP2 interpolated the bands from 714 irreducible k-points. The sums over the Fermi surface are at 300 K, without spin–orbit coupling. The plasma frequency is Drude's, unscreened. All electrons are taken to have one mean free path λ, which isn't calculated. Correlations that make electrons heavier are left out."], "values": {"plasma_frequency_eV": 3.3, "rms_fermi_velocity_1e5_m_per_s": 4.7, "resistivity_times_mean_free_path_1e-16_ohm_m2": 23.2, "lowest_plasma_frequency_eV": 3.17, "highest_plasma_frequency_eV": 3.55, "resistivity_times_mean_free_path_along_best_axis_1e-16_ohm_m2": 20.0, "resistivity_times_mean_free_path_along_worst_axis_1e-16_ohm_m2": 25.1}, "structure": {"origin_choice": 2, "cell": {"a": 11.827, "c": 7.472}, "sites": [["Y", "4a", 0, 0.75, 0.125], ["Mg", "4b", 0, 0.25, 0.375], ["Mg", "32i", 0.1219, 0.0525, 0.1822], ["Zn", "8d", 0, 0, 0.5]], "relaxed_in": "r²SCAN", "starting_structure": "a calculated one from the Alexandria database"}, "ground_state": {"method": "r²SCAN", "program": "dft", "energy_above_hull_meV_per_atom": 59, "magnetic_order": "none"}, "notes_on_the_results": {"notes": ["The plasma frequency is 3.17 eV in the ab plane and 3.55 along c, with a root mean square of 3.30. On their own k-mesh, these sums have 0.41 states per eV and atom at the Fermi level.", "The resistivity times λ is 25.1 × 10⁻¹⁶ Ω m² in the ab plane and 20.0 along c, with a harmonic mean of 23.2."]}, "run_times": {"this_property": ["r²SCAN single point with band energies, 9 runs (24 atoms, 96 k-points): from 18 s (bands at 51 k-points) to 93 s (bands at 714 k-points) on 16 vCPUs, summing to 6.6 min.", "BoltzTraP2, band interpolation and Boltzmann transport, 5 runs (24 atoms, 9 bands): from 2 s (26 irreducible k-points) to 7 s (714 irreducible k-points) on 4 vCPUs (Intel Xeon), summing to 20 s.", "Together these used 1.8 vCPU-hours."]}}